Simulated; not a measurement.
{"formula": "BaMg2MnTe4", "space_group": "Cmcm", "property": "electric field gradients and quadrupole couplings", "method": {"name": "r²SCAN+rVV10", "program": "dft", "known_error": "In our tests on 74 crystals, none a known magnet or with a U, 83 quadrupole couplings lay typically 10% from the measured ones, but small ones can be far off, and in four salts with nearly degenerate d orbitals Fe's Mössbauer splittings were mostly 1.6 to 3 times too large."}, "notes": ["The gradients are for atoms at rest. Vzz is the tensor's principal value of largest size. A coupling is the size of eQVzz/h, for the isotope's tabulated quadrupole moment Q (Stone, IAEA, INDC(NDS)-0833, 2021). A site's number counts its element's sites in the structure's order.", "Spin–orbit coupling is left out, which can move the gradients at and beside Te. In our tests it moved some heavy elements' by next to nothing, and Bi's in Bi₂Se₃ by over half.", "The gradients are those of the magnetic state, whose order, uneven filling of the orbitals or slight distortion can give a site a gradient or an asymmetry that the structure's symmetry forbids. Where it makes a site's atoms differ, the largest is given. An NQR line leaves out the hyperfine field of that order, which would split it.", "The remaining notes are on the crystal's structure and ground state.", "Without a U, the gap in r²SCAN+rVV10 of a compound with moments on an open d shell can be several times too narrow.", "With spin–orbit coupling a gap in r²SCAN+rVV10 is usually too narrow, so it needn't be nearer the real one than the gap without.", "r²SCAN+rVV10 can choose the wrong magnetic order, or give one to a crystal that really has none."], "caution": "The crystal's structure or ground state is in some doubt; see the notes after the results.", "structure": {"cell": {"a": 4.391, "b": 14.716, "c": 15.011}, "sites": [["Ba", "4c", 0, 0.1247, 0.25], ["Mg", "8f", 0, 0.3755, 0.055], ["Mn", "4c", 0, 0.8434, 0.25], ["Te", "4a", 0, 0, 0], ["Te", "4c", 0, 0.446, 0.25], ["Te", "8f", 0, 0.262, 0.6071]], "relaxed_in": "r²SCAN+rVV10", "starting_structure": "a calculated one from the Alexandria database"}, "values": {"sites": {"Ba": {"Vzz_1e21_V_per_m2": -3.11, "asymmetry": 0.29, "isotope": "137Ba", "quadrupole_coupling_size_MHz": 17.8, "highest_NQR_line_MHz": 9.01}, "Mg": {"Vzz_1e21_V_per_m2": 0.39, "asymmetry": 0.41, "isotope": "25Mg", "quadrupole_coupling_size_MHz": 1.88, "highest_NQR_line_MHz": 0.547}, "Mn": {"Vzz_1e21_V_per_m2": 0.5, "asymmetry": 0.44, "Vzz_axis": "along a", "isotope": "55Mn", "quadrupole_coupling_size_MHz": 4.03, "highest_NQR_line_MHz": 1.17}, "Te1": {"Vzz_1e21_V_per_m2": -13.9, "asymmetry": 0.66}, "Te2": {"Vzz_1e21_V_per_m2": -4.73, "asymmetry": 0.46}, "Te3": {"Vzz_1e21_V_per_m2": 7.81, "asymmetry": 0.56}}}, "ground_state": {"method": "r²SCAN+rVV10", "program": "dft", "energy_above_hull_meV_per_atom": 84, "magnetic_order": "antiferromagnetic"}, "notes_on_the_results": {"notes": ["By Löwdin's projections, Mn's d orbitals hold 5.47 electrons, and dxy + dx²−y² − (dxz + dyz)/2 − dz² is +0.02, with z along the axis of Vzz. These counts move charge from anions to cations, so they compare only between sites with like neighbours, and to about 0.03 electron. A positive imbalance makes Vzz more positive, but uneven p orbitals, which aren't counted, often outweigh it.", "The remaining notes are on the crystal's structure and ground state.", "The ground state's band edges weren't searched for again with spin–orbit coupling, so its gap with that may be too wide."]}, "run_times": {"this_property": ["r²SCAN+rVV10 single point with electric field gradients (32 atoms, 48 k-points, spin-polarised): 81 s on 16 vCPUs (AMD EPYC).", "r²SCAN+rVV10 single point (32 atoms, 48 k-points, spin-polarised): 1.8 min on 16 vCPUs (AMD EPYC).", "Together these used 50 vCPU-minutes."]}}